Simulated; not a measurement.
{"material": "amorphous Si₀.₆Zn₀.₄O₁.₆ on GaN", "family": "amorphous insulators on GaN and silicon carbide", "design": {"channel": "GaN", "host": "Si", "guest": "Zn", "share": 0.4, "nitrogen": 0}, "what": "one periodic stack of amorphous Si₀.₆Zn₀.₄O₁.₆ and GaN(0001), with two interfaces", "formula": "Ga120Zn20H18N120O89Si30", "method": "Quenched from the melt with the learned potential PET-MAD, and partly relaxed in r²SCAN with the channel's inner planes held. The barriers use this stack's line-up, HSE06 edges for the channel, and dielectric-dependent PBE0 edges for the vibrating glass. The channel is two mirrored halves, whose backs are capped with hydrogen and face each other across a gap.", "check_against_measurements": {"summary": "Barriers for holes were compared with 18 photoemission values from three groups, mostly of simple oxides on GaN. A change of insulator within one group's values was 0.63 eV off, against 1.03 eV for predicting no change, but among the metal oxides alone it was hardly better than predicting no change. Barriers for electrons failed the same check (1.6 eV off, no better than no change), and oxynitrides, the interface's own dipole and the other properties are unchecked.", "properties": {"barrier for holes": {"bar": "missed, with an error in a change of 0.63 eV, where 0.5 was allowed and predicting no change gives 1.03", "least_change_taken_as_resolved": "0.65 eV"}}, "failed": {"barrier for electrons": "an error in a change of 1.63 eV, against a bar of 0.50 and 1.60 for predicting no change"}}, "known_limit": "Against 12 measured cases on GaN and SiC, ten of this method's conduction edges were within about 0.8 eV, as often high as low. MgO's was about 3 eV too low, and that of an oxide of Al and Ti 1.5 eV too high. So a change in the barrier for electrons between insulators was no better than predicting none.", "caveats": ["By our own rule, a cell is partly crystallised if its cations' strongest Bragg peak is over half a perfect crystal's. Glassy ones have 0.15 to 0.4 of it, and some lie between.", "The hybrid's gaps of these glasses can miss those of real films by about 2 eV either way. Silica's is 9.9 eV against a measured 8.9 (Afanas'ev and Stesmans, 2000), and MgO's barriers on GaN are 2.3 eV for holes and 0.1 for electrons, against a measured 1.2 and 2.8 (Supardan and colleagues, 2019)."], "against_photoemission": "This very pair wasn't compared. In the check's SiO₂ on GaN, the barrier for holes is within 0.1 eV of the median of 2 series of measurements (whose values span 1.2 eV). This design may miss by another amount.", "quench_ps": 14.1, "partly_crystallised": false, "strongest_bragg_peak_of_the_cations": 0.224, "barriers_ev": {"electrons": 1.162, "holes": 2.7}, "r2scan_gap_at_one_k_point_ev": 2.357, "largest_force_left_ev_angstrom": 0.047, "structure_from_learned_potential": {"lattice_angstrom": [[9.567, 5.524, 0.0], [-9.567, 5.524, 0.0], [0.0, 0.0, 48.554]], "sites_fractional": [["Ga", 0.9961, 0.5014, 0.5775], ["Ga", 0.1686, 0.8427, 0.5812], ["Ga", 0.9898, 0.9972, 0.5796], ["Ga", 0.157, 0.3286, 0.5767], ["Ga", 0.3234, 0.6627, 0.5777], ["Ga", 0.3308, 0.1747, 0.5761], ["Ga", 0.4956, 0.5118, 0.5793], ["Ga", 0.6627, 0.8361, 0.5742], ["Ga", 0.498, 0.9991, 0.5796], ["Ga", 0.6588, 0.328, 0.5763], ["Ga", 0.8225, 0.6591, 0.5808], ["Ga", 0.83, 0.1673, 0.5781], ["N", 0.1614, 0.673, 0.5656], ["N", 0.334, 0.0078, 0.5654], ["N", 0.1593, 0.1601, 0.5644], ["N", 0.3262, 0.4957, 0.5643], ["N", 0.4904, 0.829, 0.5642], ["N", 0.4961, 0.3436, 0.565], ["N", 0.6642, 0.6672, 0.5647], ["N", 0.8314, 0.0027, 0.5629], ["N", 0.6624, 0.1625, 0.5642], ["N", 0.8252, 0.4979, 0.565], ["N", 0.9933, 0.8284, 0.5678], ["N", 0.9949, 0.3348, 0.5643], ["Ga", 0.166, 0.6682, 0.5251], ["Ga", 0.3336, 0.0005, 0.5251], ["Ga", 0.1652, 0.165, 0.5243], ["Ga", 0.333, 0.4994, 0.5244], ["Ga", 0.4981, 0.8329, 0.5243], ["Ga", 0.4995, 0.3353, 0.5245], ["Ga", 0.6668, 0.6659, 0.5245], ["Ga", 0.8343, 0.0012, 0.5239], ["Ga", 0.6662, 0.1651, 0.5245], ["Ga", 0.8323, 0.5003, 0.5248], ["Ga", 0.9992, 0.8324, 0.5262], ["Ga", 0.9988, 0.3332, 0.5244], ["N", 0.0, 0.5, 0.5112], ["N", 0.1667, 0.8333, 0.5112], ["N", 0.0, 0.0, 0.5112], ["N", 0.1667, 0.3333, 0.5112], ["N", 0.3333, 0.6667, 0.5112], ["N", 0.3333, 0.1667, 0.5112], ["N", 0.5, 0.5, 0.5112], ["N", 0.6667, 0.8333, 0.5112], ["N", 0.5, 0.0, 0.5112], ["N", 0.6667, 0.3333, 0.5112], ["N", 0.8333, 0.6667, 0.5112], ["N", 0.8333, 0.1667, 0.5112], ["Ga", 0.0, 0.5, 0.4709], ["Ga", 0.1667, 0.8333, 0.4709], ["Ga", 0.0, 0.0, 0.4709], ["Ga", 0.1667, 0.3333, 0.4709], ["Ga", 0.3333, 0.6667, 0.4709], ["Ga", 0.3333, 0.1667, 0.4709], ["Ga", 0.5, 0.5, 0.4709], ["Ga", 0.6667, 0.8333, 0.4709], ["Ga", 0.5, 0.0, 0.4709], ["Ga", 0.6667, 0.3333, 0.4709], ["Ga", 0.8333, 0.6667, 0.4709], ["Ga", 0.8333, 0.1667, 0.4709], ["N", 0.1667, 0.6667, 0.4577], ["N", 0.3333, 1.0, 0.4577], ["N", 0.1667, 0.1667, 0.4577], ["N", 0.3333, 0.5, 0.4577], ["N", 0.5, 0.8333, 0.4577], ["N", 0.5, 0.3333, 0.4577], ["N", 0.6667, 0.6667, 0.4577], ["N", 0.8333, 1.0, 0.4577], ["N", 0.6667, 0.1667, 0.4577], ["N", 0.8333, 0.5, 0.4577], ["N", 0.0, 0.8333, 0.4577], ["N", 1.0, 0.3333, 0.4577], ["Ga", 0.1667, 0.6667, 0.4174], ["Ga", 0.3333, 1.0, 0.4174], ["Ga", 0.1667, 0.1667, 0.4174], ["Ga", 0.3333, 0.5, 0.4174], ["Ga", 0.5, 0.8333, 0.4174], ["Ga", 0.5, 0.3333, 0.4174], ["Ga", 0.6667, 0.6667, 0.4174], ["Ga", 0.8333, 1.0, 0.4174], ["Ga", 0.6667, 0.1667, 0.4174], ["Ga", 0.8333, 0.5, 0.4174], ["Ga", 0.0, 0.8333, 0.4174], ["Ga", 1.0, 0.3333, 0.4174], ["N", 0.0, 0.5, 0.4042], ["N", 0.1667, 0.8333, 0.4042], ["N", 0.0, 0.0, 0.4042], ["N", 0.1667, 0.3333, 0.4042], ["N", 0.3333, 0.6667, 0.4042], ["N", 0.3333, 0.1667, 0.4042], ["N", 0.5, 0.5, 0.4042], ["N", 0.6667, 0.8333, 0.4042], ["N", 0.5, 0.0, 0.4042], ["N", 0.6667, 0.3333, 0.4042], ["N", 0.8333, 0.6667, 0.4042], ["N", 0.8333, 0.1667, 0.4042], ["Ga", 0.0, 0.5, 0.3639], ["Ga", 0.1667, 0.8333, 0.3639], ["Ga", 0.0, 0.0, 0.3639], ["Ga", 0.1667, 0.3333, 0.3639], ["Ga", 0.3333, 0.6667, 0.3639], ["Ga", 0.3333, 0.1667, 0.3639], ["Ga", 0.5, 0.5, 0.3639], ["Ga", 0.6667, 0.8333, 0.3639], ["Ga", 0.5, 0.0, 0.3639], ["Ga", 0.6667, 0.3333, 0.3639], ["Ga", 0.8333, 0.6667, 0.3639], ["Ga", 0.8333, 0.1667, 0.3639], ["N", 0.1667, 0.6667, 0.3507], ["N", 0.3333, 1.0, 0.3507], ["N", 0.1667, 0.1667, 0.3507], ["N", 0.3333, 0.5, 0.3507], ["N", 0.5, 0.8333, 0.3507], ["N", 0.5, 0.3333, 0.3507], ["N", 0.6667, 0.6667, 0.3507], ["N", 0.8333, 1.0, 0.3507], ["N", 0.6667, 0.1667, 0.3507], ["N", 0.8333, 0.5, 0.3507], ["N", 0.0, 0.8333, 0.3507], ["N", 1.0, 0.3333, 0.3507], ["H", 0.3333, 1.0, 0.3297], ["H", 0.1667, 0.1667, 0.3297], ["H", 0.3333, 0.5, 0.3297], ["H", 0.5, 0.8333, 0.3297], ["H", 0.6667, 0.6667, 0.3297], ["H", 0.6667, 0.1667, 0.3297], ["H", 0.8333, 0.5, 0.3297], ["H", 0.0, 0.8333, 0.3297], ["H", 1.0, 0.3333, 0.3297], ["Ga", 0.9983, 0.5062, 0.0018], ["Ga", 0.179, 0.8307, 0.0012], ["Ga", 0.0044, 0.9956, 0.9988], ["Ga", 0.1707, 0.3398, 0.9985], ["Ga", 0.3396, 0.6685, 0.0001], ["Ga", 0.3382, 0.1709, 0.001], ["Ga", 0.5029, 0.4983, 0.0005], ["Ga", 0.6704, 0.8368, 0.0019], ["Ga", 0.5066, 0.0026, 0.9983], ["Ga", 0.6661, 0.3312, 0.0004], ["Ga", 0.8386, 0.6661, 0.9972], ["Ga", 0.8378, 0.1677, 0.001], ["N", 0.1725, 0.6623, 0.0153], ["N", 0.3406, 0.0048, 0.0125], ["N", 0.1661, 0.1684, 0.0114], ["N", 0.3368, 0.498, 0.0135], ["N", 0.502, 0.8351, 0.0137], ["N", 0.5016, 0.3341, 0.0147], ["N", 0.671, 0.6677, 0.0121], ["N", 0.8421, 0.9999, 0.0138], ["N", 0.671, 0.1679, 0.0137], ["N", 0.8276, 0.4997, 0.0139], ["N", 0.0067, 0.8301, 0.012], ["N", 0.0038, 0.3382, 0.012], ["Ga", 0.1678, 0.6659, 0.0543], ["Ga", 0.3352, 0.0009, 0.0531], ["Ga", 0.1663, 0.1671, 0.0527], ["Ga", 0.3337, 0.4996, 0.0533], ["Ga", 0.4996, 0.8336, 0.0534], ["Ga", 0.5006, 0.3338, 0.054], ["Ga", 0.6676, 0.6664, 0.0529], ["Ga", 0.8349, 0.0, 0.0536], ["Ga", 0.6667, 0.1667, 0.0533], ["Ga", 0.8317, 0.5001, 0.0535], ["Ga", 0.0003, 0.8322, 0.0527], ["Ga", 0.0009, 0.3343, 0.053], ["N", 0.0, 0.5, 0.0667], ["N", 0.1667, 0.8333, 0.0667], ["N", 0.0, 0.0, 0.0667], ["N", 0.1667, 0.3333, 0.0667], ["N", 0.3333, 0.6667, 0.0667], ["N", 0.3333, 0.1667, 0.0667], ["N", 0.5, 0.5, 0.0667], ["N", 0.6667, 0.8333, 0.0667], ["N", 0.5, 0.0, 0.0667], ["N", 0.6667, 0.3333, 0.0667], ["N", 0.8333, 0.6667, 0.0667], ["N", 0.8333, 0.1667, 0.0667], ["Ga", 0.0, 0.5, 0.107], ["Ga", 0.1667, 0.8333, 0.107], ["Ga", 0.0, 0.0, 0.107], ["Ga", 0.1667, 0.3333, 0.107], ["Ga", 0.3333, 0.6667, 0.107], ["Ga", 0.3333, 0.1667, 0.107], ["Ga", 0.5, 0.5, 0.107], ["Ga", 0.6667, 0.8333, 0.107], ["Ga", 0.5, 0.0, 0.107], ["Ga", 0.6667, 0.3333, 0.107], ["Ga", 0.8333, 0.6667, 0.107], ["Ga", 0.8333, 0.1667, 0.107], ["N", 0.1667, 0.6667, 0.1202], ["N", 0.3333, 1.0, 0.1202], ["N", 0.1667, 0.1667, 0.1202], ["N", 0.3333, 0.5, 0.1202], ["N", 0.5, 0.8333, 0.1202], ["N", 0.5, 0.3333, 0.1202], ["N", 0.6667, 0.6667, 0.1202], ["N", 0.8333, 1.0, 0.1202], ["N", 0.6667, 0.1667, 0.1202], ["N", 0.8333, 0.5, 0.1202], ["N", 0.0, 0.8333, 0.1202], ["N", 1.0, 0.3333, 0.1202], ["Ga", 0.1667, 0.6667, 0.1605], ["Ga", 0.3333, 1.0, 0.1605], ["Ga", 0.1667, 0.1667, 0.1605], ["Ga", 0.3333, 0.5, 0.1605], ["Ga", 0.5, 0.8333, 0.1605], ["Ga", 0.5, 0.3333, 0.1605], ["Ga", 0.6667, 0.6667, 0.1605], ["Ga", 0.8333, 1.0, 0.1605], ["Ga", 0.6667, 0.1667, 0.1605], ["Ga", 0.8333, 0.5, 0.1605], ["Ga", 0.0, 0.8333, 0.1605], ["Ga", 1.0, 0.3333, 0.1605], ["N", 0.0, 0.5, 0.1737], ["N", 0.1667, 0.8333, 0.1737], ["N", 0.0, 0.0, 0.1737], ["N", 0.1667, 0.3333, 0.1737], ["N", 0.3333, 0.6667, 0.1737], ["N", 0.3333, 0.1667, 0.1737], ["N", 0.5, 0.5, 0.1737], ["N", 0.6667, 0.8333, 0.1737], ["N", 0.5, 0.0, 0.1737], ["N", 0.6667, 0.3333, 0.1737], ["N", 0.8333, 0.6667, 0.1737], ["N", 0.8333, 0.1667, 0.1737], ["Ga", 0.0, 0.5, 0.214], ["Ga", 0.1667, 0.8333, 0.214], ["Ga", 0.0, 0.0, 0.214], ["Ga", 0.1667, 0.3333, 0.214], ["Ga", 0.3333, 0.6667, 0.214], ["Ga", 0.3333, 0.1667, 0.214], ["Ga", 0.5, 0.5, 0.214], ["Ga", 0.6667, 0.8333, 0.214], ["Ga", 0.5, 0.0, 0.214], ["Ga", 0.6667, 0.3333, 0.214], ["Ga", 0.8333, 0.6667, 0.214], ["Ga", 0.8333, 0.1667, 0.214], ["N", 0.1667, 0.6667, 0.2271], ["N", 0.3333, 1.0, 0.2271], ["N", 0.1667, 0.1667, 0.2271], ["N", 0.3333, 0.5, 0.2271], ["N", 0.5, 0.8333, 0.2271], ["N", 0.5, 0.3333, 0.2271], ["N", 0.6667, 0.6667, 0.2271], ["N", 0.8333, 1.0, 0.2271], ["N", 0.6667, 0.1667, 0.2271], ["N", 0.8333, 0.5, 0.2271], ["N", 0.0, 0.8333, 0.2271], ["N", 1.0, 0.3333, 0.2271], ["H", 0.3333, 1.0, 0.2482], ["H", 0.1667, 0.1667, 0.2482], ["H", 0.3333, 0.5, 0.2482], ["H", 0.5, 0.8333, 0.2482], ["H", 0.6667, 0.6667, 0.2482], ["H", 0.6667, 0.1667, 0.2482], ["H", 0.8333, 0.5, 0.2482], ["H", 0.0, 0.8333, 0.2482], ["H", 1.0, 0.3333, 0.2482], ["O", 0.063, 0.1368, 0.7969], ["Zn", 0.6281, 0.6795, 0.9466], ["O", 0.5623, 0.1908, 0.8031], ["O", 0.3889, 0.7064, 0.8754], ["O", 0.6443, 0.4301, 0.7776], ["Zn", 0.4185, 0.1914, 0.8886], ["Zn", 0.9515, 0.4486, 0.7738], ["O", 0.0258, 0.7173, 0.7084], ["Zn", 0.9501, 0.8287, 0.7071], ["O", 0.7619, 0.9401, 0.657], ["O", 0.234, 0.8031, 0.967], ["Zn", 0.3783, 0.0641, 0.7899], ["Zn", 0.2414, 0.4507, 0.796], ["Si", 0.0979, 0.1416, 0.6915], ["O", 0.5719, 0.3901, 0.6522], ["O", 0.6765, 0.8586, 0.9638], ["O", 0.4384, 0.2917, 0.8519], ["Si", 0.2703, 0.7048, 0.672], ["Si", 0.6218, 0.2757, 0.7741], ["Si", 0.3457, 0.9487, 0.6355], ["O", 0.5949, 0.7155, 0.9087], ["Zn", 0.6294, 0.5843, 0.7055], ["Si", 0.9735, 0.4904, 0.6456], ["O", 0.266, 0.5925, 0.6127], ["O", 0.0598, 0.9587, 0.8642], ["O", 0.9337, 0.1724, 0.7559], ["O", 0.8321, 0.1377, 0.9642], ["O", 0.7733, 0.7242, 0.7301], ["O", 0.955, 0.4815, 0.6136], ["O", 0.2291, 0.0666, 0.7727], ["O", 0.7048, 0.6396, 0.6698], ["Zn", 0.2595, 0.5876, 0.846], ["O", 0.9895, 0.4548, 0.7115], ["O", 0.2622, 0.4313, 0.7552], ["O", 0.2988, 0.8766, 0.8029], ["O", 0.2892, 0.6456, 0.8058], ["O", 0.6976, 0.8547, 0.7663], ["O", 0.5203, 0.8692, 0.8251], ["O", 0.0373, 0.3584, 0.795], ["Zn", 0.6602, 0.7314, 0.6395], ["Si", 0.4477, 0.4378, 0.8447], ["Zn", 0.7564, 0.9996, 0.692], ["Si", 0.0368, 0.0206, 0.8927], ["O", 0.3906, 0.6688, 0.6609], ["O", 0.9637, 0.9149, 0.7618], ["O", 0.945, 0.9826, 0.6164], ["O", 0.3245, 0.8642, 0.6642], ["Si", 0.9619, 0.8455, 0.8411], ["O", 0.4928, 0.5761, 0.6176], ["O", 0.5843, 0.5211, 0.8242], ["Si", 0.4455, 0.6176, 0.8931], ["Zn", 0.7578, 0.1494, 0.7396], ["O", 0.4911, 0.3227, 0.9172], ["O", 0.7708, 0.6902, 0.7866], ["Zn", 0.4921, 0.9206, 0.8646], ["O", 0.4091, 0.1064, 0.6494], ["O", 0.1839, 0.3611, 0.9582], ["O", 0.5905, 0.2574, 0.6104], ["O", 0.6351, 0.3232, 0.9634], ["Zn", 0.9207, 0.3696, 0.8678], ["O", 0.6742, 0.8578, 0.6114], ["O", 0.8072, 0.2338, 0.89], ["O", 0.2922, 0.4141, 0.6504], ["Si", 0.9491, 0.3211, 0.6919], ["O", 0.3711, 0.6335, 0.9641], ["O", 0.4641, 0.8485, 0.77], ["Si", 0.566, 0.8355, 0.7478], ["Si", 0.7933, 0.0848, 0.8921], ["O", 0.0417, 0.9838, 0.9601], ["O", 0.3445, 0.2483, 0.6181], ["O", 0.8276, 0.723, 0.9593], ["O", 0.0913, 0.6176, 0.753], ["Si", 0.1089, 0.6804, 0.9493], ["O", 0.7108, 0.0052, 0.9196], ["O", 0.1188, 0.2685, 0.6124], ["Si", 0.5101, 0.3365, 0.9495], ["O", 0.482, 0.6796, 0.7336], ["O", 0.0595, 0.5318, 0.8506], ["O", 0.2411, 0.676, 0.705], ["O", 0.3312, 0.5094, 0.9149], ["O", 0.6313, 0.9567, 0.725], ["O", 0.4906, 0.0895, 0.8681], ["O", 0.9495, 0.102, 0.8885], ["Si", 0.8012, 0.7936, 0.7605], ["O", 0.0412, 0.8978, 0.8115], ["O", 0.6953, 0.9668, 0.8689], ["Zn", 0.1919, 0.1868, 0.943], ["Si", 0.9619, 0.8377, 0.9413], ["Zn", 0.5935, 0.2465, 0.8426], ["Si", 0.9515, 0.1898, 0.7897], ["Si", 0.6895, 0.0077, 0.9523], ["O", 0.7944, 0.4117, 0.8428], ["O", 0.8485, 0.5105, 0.6592], ["O", 0.3564, 0.2166, 0.9635], ["O", 0.7585, 0.6129, 0.6185], ["O", 0.9796, 0.5749, 0.9686], ["O", 0.8132, 0.1354, 0.6152], ["O", 0.3095, 0.4385, 0.8327], ["Zn", 0.1135, 0.2684, 0.7388], ["Si", 0.3572, 0.5632, 0.6344], ["O", 0.9559, 0.9967, 0.6983], ["O", 0.4763, 0.4429, 0.7264], ["O", 0.1556, 0.5794, 0.9333], ["O", 0.9455, 0.6952, 0.8482], ["O", 0.2012, 0.8932, 0.6181], ["Zn", 0.3747, 0.2209, 0.734], ["Si", 0.7248, 0.5334, 0.6482], ["O", 0.2074, 0.1746, 0.7168], ["O", 0.8082, 0.8328, 0.8437], ["O", 0.4914, 0.5359, 0.8718], ["O", 0.5, 0.1839, 0.7518], ["Si", 0.4255, 0.5247, 0.7469], ["Si", 0.4035, 0.8105, 0.8015], ["Si", 0.6252, 0.5481, 0.7925], ["O", 0.8015, 0.1913, 0.7009], ["O", 0.1538, 0.152, 0.6605], ["Si", 0.8104, 0.9965, 0.6255], ["O", 0.9197, 0.8825, 0.9116], ["O", 0.1854, 0.1147, 0.907], ["O", 0.1214, 0.6107, 0.6572], ["Si", 0.2177, 0.264, 0.6352], ["O", 0.9536, 0.3473, 0.6596], ["O", 0.0668, 0.2724, 0.6982], ["Si", 0.2584, 0.52, 0.9433], ["Si", 0.9367, 0.5554, 0.835], ["Zn", 0.7252, 0.9474, 0.828], ["O", 0.7691, 0.2951, 0.7634], ["Zn", 0.1352, 0.7284, 0.7864], ["Si", 0.0868, 0.6235, 0.7192], ["O", 0.5278, 0.4895, 0.9616], ["Si", 0.4864, 0.252, 0.6332], ["Zn", 0.7275, 0.8032, 0.8801], ["O", 0.5503, 0.0076, 0.9619], ["O", 0.4967, 0.5549, 0.7775], ["Si", 0.0779, 0.0068, 0.7858], ["O", 0.8131, 0.1087, 0.8071], ["O", 0.9665, 0.583, 0.8024], ["O", 0.0509, 0.7654, 0.9308], ["O", 0.4614, 0.9472, 0.6156]]}, "structure_after_r2scan": {"lattice_angstrom": [[9.567, 5.524, 0.0], [-9.567, 5.524, 0.0], [0.0, 0.0, 48.554]], "sites_fractional": [["Ga", 0.9986, 0.5013, 0.5775], ["Ga", 0.1713, 0.8425, 0.5813], ["Ga", 0.9927, 0.9969, 0.5791], ["Ga", 0.1596, 0.3284, 0.5768], ["Ga", 0.326, 0.6624, 0.5778], ["Ga", 0.3333, 0.1746, 0.5757], ["Ga", 0.4981, 0.5109, 0.579], ["Ga", 0.6648, 0.8357, 0.5741], ["Ga", 0.4996, 0.9978, 0.5788], ["Ga", 0.6615, 0.3281, 0.576], ["Ga", 0.8256, 0.6588, 0.5807], ["Ga", 0.8314, 0.1665, 0.578], ["N", 0.1643, 0.6728, 0.5656], ["N", 0.3357, 0.0074, 0.5652], ["N", 0.1618, 0.1606, 0.5643], ["N", 0.3285, 0.4958, 0.5644], ["N", 0.4928, 0.8284, 0.5641], ["N", 0.4987, 0.3429, 0.5648], ["N", 0.667, 0.667, 0.5648], ["N", 0.8334, 0.0024, 0.5628], ["N", 0.6642, 0.1624, 0.5641], ["N", 0.8283, 0.4978, 0.565], ["N", 0.9961, 0.8281, 0.5678], ["N", 0.9971, 0.3343, 0.5645], ["Ga", 0.1666, 0.6683, 0.5251], ["Ga", 0.3337, 0.0004, 0.5248], ["Ga", 0.1654, 0.1652, 0.5242], ["Ga", 0.3332, 0.4994, 0.5244], ["Ga", 0.4984, 0.8328, 0.5242], ["Ga", 0.4999, 0.3354, 0.5243], ["Ga", 0.6672, 0.666, 0.5245], ["Ga", 0.8343, 0.0012, 0.5237], ["Ga", 0.6665, 0.1651, 0.5243], ["Ga", 0.8329, 0.5005, 0.5247], ["Ga", 0.9995, 0.8322, 0.5261], ["Ga", 0.9991, 0.3332, 0.5244], ["N", 0.0, 0.5, 0.5112], ["N", 0.1667, 0.8333, 0.5112], ["N", 0.0, 0.0, 0.5112], ["N", 0.1667, 0.3333, 0.5112], ["N", 0.3333, 0.6667, 0.5112], ["N", 0.3333, 0.1667, 0.5112], ["N", 0.5, 0.5, 0.5112], ["N", 0.6667, 0.8333, 0.5112], ["N", 0.5, 0.0, 0.5112], ["N", 0.6667, 0.3333, 0.5112], ["N", 0.8333, 0.6667, 0.5112], ["N", 0.8333, 0.1667, 0.5112], ["Ga", 0.0, 0.5, 0.4709], ["Ga", 0.1667, 0.8333, 0.4709], ["Ga", 0.0, 0.0, 0.4709], ["Ga", 0.1667, 0.3333, 0.4709], ["Ga", 0.3333, 0.6667, 0.4709], ["Ga", 0.3333, 0.1667, 0.4709], ["Ga", 0.5, 0.5, 0.4709], ["Ga", 0.6667, 0.8333, 0.4709], ["Ga", 0.5, 0.0, 0.4709], ["Ga", 0.6667, 0.3333, 0.4709], ["Ga", 0.8333, 0.6667, 0.4709], ["Ga", 0.8333, 0.1667, 0.4709], ["N", 0.1667, 0.6667, 0.4577], ["N", 0.3333, 1.0, 0.4577], ["N", 0.1667, 0.1667, 0.4577], ["N", 0.3333, 0.5, 0.4577], ["N", 0.5, 0.8333, 0.4577], ["N", 0.5, 0.3333, 0.4577], ["N", 0.6667, 0.6667, 0.4577], ["N", 0.8333, 1.0, 0.4577], ["N", 0.6667, 0.1667, 0.4577], ["N", 0.8333, 0.5, 0.4577], ["N", 0.0, 0.8333, 0.4577], ["N", 1.0, 0.3333, 0.4577], ["Ga", 0.1667, 0.6667, 0.4174], ["Ga", 0.3333, 1.0, 0.4174], ["Ga", 0.1667, 0.1667, 0.4174], ["Ga", 0.3333, 0.5, 0.4174], ["Ga", 0.5, 0.8333, 0.4174], ["Ga", 0.5, 0.3333, 0.4174], ["Ga", 0.6667, 0.6667, 0.4174], ["Ga", 0.8333, 1.0, 0.4174], ["Ga", 0.6667, 0.1667, 0.4174], ["Ga", 0.8333, 0.5, 0.4174], ["Ga", 0.0, 0.8333, 0.4174], ["Ga", 1.0, 0.3333, 0.4174], ["N", 0.0, 0.5, 0.4042], ["N", 0.1667, 0.8333, 0.4042], ["N", 0.0, 0.0, 0.4042], ["N", 0.1667, 0.3333, 0.4042], ["N", 0.3333, 0.6667, 0.4042], ["N", 0.3333, 0.1667, 0.4042], ["N", 0.5, 0.5, 0.4042], ["N", 0.6667, 0.8333, 0.4042], ["N", 0.5, 0.0, 0.4042], ["N", 0.6667, 0.3333, 0.4042], ["N", 0.8333, 0.6667, 0.4042], ["N", 0.8333, 0.1667, 0.4042], ["Ga", 0.0, 0.5, 0.3639], ["Ga", 0.1667, 0.8333, 0.3639], ["Ga", 0.0, 0.0, 0.3639], ["Ga", 0.1667, 0.3333, 0.3639], ["Ga", 0.3333, 0.6667, 0.3639], ["Ga", 0.3333, 0.1667, 0.3639], ["Ga", 0.5, 0.5, 0.3639], ["Ga", 0.6667, 0.8333, 0.3639], ["Ga", 0.5, 0.0, 0.3639], ["Ga", 0.6667, 0.3333, 0.3639], ["Ga", 0.8333, 0.6667, 0.3639], ["Ga", 0.8333, 0.1667, 0.3639], ["N", 0.1667, 0.6667, 0.3507], ["N", 0.3333, 1.0, 0.3507], ["N", 0.1667, 0.1667, 0.3507], ["N", 0.3333, 0.5, 0.3507], ["N", 0.5, 0.8333, 0.3507], ["N", 0.5, 0.3333, 0.3507], ["N", 0.6667, 0.6667, 0.3507], ["N", 0.8333, 1.0, 0.3507], ["N", 0.6667, 0.1667, 0.3507], ["N", 0.8333, 0.5, 0.3507], ["N", 0.0, 0.8333, 0.3507], ["N", 1.0, 0.3333, 0.3507], ["H", 0.3333, 1.0, 0.3297], ["H", 0.1667, 0.1667, 0.3297], ["H", 0.3333, 0.5, 0.3297], ["H", 0.5, 0.8333, 0.3297], ["H", 0.6667, 0.6667, 0.3297], ["H", 0.6667, 0.1667, 0.3297], ["H", 0.8333, 0.5, 0.3297], ["H", 0.0, 0.8333, 0.3297], ["H", 1.0, 0.3333, 0.3297], ["Ga", 0.9974, 0.5071, 0.0016], ["Ga", 0.1781, 0.8316, 0.0008], ["Ga", 0.0034, 0.9955, 0.9989], ["Ga", 0.1698, 0.3407, 0.9985], ["Ga", 0.3391, 0.6679, 0.0002], ["Ga", 0.3374, 0.1713, 0.0009], ["Ga", 0.5025, 0.4983, 0.0003], ["Ga", 0.6698, 0.8371, 0.0016], ["Ga", 0.506, 0.0026, 0.9984], ["Ga", 0.6655, 0.3313, 0.0002], ["Ga", 0.8371, 0.6668, 0.9974], ["Ga", 0.837, 0.1678, 0.0006], ["N", 0.1724, 0.6635, 0.0149], ["N", 0.3401, 0.0051, 0.0123], ["N", 0.1656, 0.1689, 0.0112], ["N", 0.3366, 0.4981, 0.0134], ["N", 0.5017, 0.8349, 0.0136], ["N", 0.5011, 0.3344, 0.0146], ["N", 0.6699, 0.668, 0.0121], ["N", 0.8411, 0.0003, 0.0136], ["N", 0.6706, 0.1683, 0.0136], ["N", 0.827, 0.5002, 0.0138], ["N", 0.0059, 0.8304, 0.012], ["N", 0.0029, 0.3387, 0.0118], ["Ga", 0.1678, 0.6661, 0.0541], ["Ga", 0.3351, 0.0009, 0.0531], ["Ga", 0.1661, 0.1672, 0.0527], ["Ga", 0.3337, 0.4996, 0.0534], ["Ga", 0.4996, 0.8337, 0.0535], ["Ga", 0.5006, 0.3339, 0.054], ["Ga", 0.6674, 0.6665, 0.0529], ["Ga", 0.8347, 0.0001, 0.0535], ["Ga", 0.6667, 0.1669, 0.0533], ["Ga", 0.8315, 0.5001, 0.0535], ["Ga", 0.0002, 0.8322, 0.0528], ["Ga", 0.0006, 0.3343, 0.053], ["N", 0.0, 0.5, 0.0667], ["N", 0.1667, 0.8333, 0.0667], ["N", 0.0, 0.0, 0.0667], ["N", 0.1667, 0.3333, 0.0667], ["N", 0.3333, 0.6667, 0.0667], ["N", 0.3333, 0.1667, 0.0667], ["N", 0.5, 0.5, 0.0667], ["N", 0.6667, 0.8333, 0.0667], ["N", 0.5, 0.0, 0.0667], ["N", 0.6667, 0.3333, 0.0667], ["N", 0.8333, 0.6667, 0.0667], ["N", 0.8333, 0.1667, 0.0667], ["Ga", 0.0, 0.5, 0.107], ["Ga", 0.1667, 0.8333, 0.107], ["Ga", 0.0, 0.0, 0.107], ["Ga", 0.1667, 0.3333, 0.107], ["Ga", 0.3333, 0.6667, 0.107], ["Ga", 0.3333, 0.1667, 0.107], ["Ga", 0.5, 0.5, 0.107], ["Ga", 0.6667, 0.8333, 0.107], ["Ga", 0.5, 0.0, 0.107], ["Ga", 0.6667, 0.3333, 0.107], ["Ga", 0.8333, 0.6667, 0.107], ["Ga", 0.8333, 0.1667, 0.107], ["N", 0.1667, 0.6667, 0.1202], ["N", 0.3333, 1.0, 0.1202], ["N", 0.1667, 0.1667, 0.1202], ["N", 0.3333, 0.5, 0.1202], ["N", 0.5, 0.8333, 0.1202], ["N", 0.5, 0.3333, 0.1202], ["N", 0.6667, 0.6667, 0.1202], ["N", 0.8333, 1.0, 0.1202], ["N", 0.6667, 0.1667, 0.1202], ["N", 0.8333, 0.5, 0.1202], ["N", 0.0, 0.8333, 0.1202], ["N", 1.0, 0.3333, 0.1202], ["Ga", 0.1667, 0.6667, 0.1605], ["Ga", 0.3333, 1.0, 0.1605], ["Ga", 0.1667, 0.1667, 0.1605], ["Ga", 0.3333, 0.5, 0.1605], ["Ga", 0.5, 0.8333, 0.1605], ["Ga", 0.5, 0.3333, 0.1605], ["Ga", 0.6667, 0.6667, 0.1605], ["Ga", 0.8333, 1.0, 0.1605], ["Ga", 0.6667, 0.1667, 0.1605], ["Ga", 0.8333, 0.5, 0.1605], ["Ga", 0.0, 0.8333, 0.1605], ["Ga", 1.0, 0.3333, 0.1605], ["N", 0.0, 0.5, 0.1737], ["N", 0.1667, 0.8333, 0.1737], ["N", 0.0, 0.0, 0.1737], ["N", 0.1667, 0.3333, 0.1737], ["N", 0.3333, 0.6667, 0.1737], ["N", 0.3333, 0.1667, 0.1737], ["N", 0.5, 0.5, 0.1737], ["N", 0.6667, 0.8333, 0.1737], ["N", 0.5, 0.0, 0.1737], ["N", 0.6667, 0.3333, 0.1737], ["N", 0.8333, 0.6667, 0.1737], ["N", 0.8333, 0.1667, 0.1737], ["Ga", 0.0, 0.5, 0.214], ["Ga", 0.1667, 0.8333, 0.214], ["Ga", 0.0, 0.0, 0.214], ["Ga", 0.1667, 0.3333, 0.214], ["Ga", 0.3333, 0.6667, 0.214], ["Ga", 0.3333, 0.1667, 0.214], ["Ga", 0.5, 0.5, 0.214], ["Ga", 0.6667, 0.8333, 0.214], ["Ga", 0.5, 0.0, 0.214], ["Ga", 0.6667, 0.3333, 0.214], ["Ga", 0.8333, 0.6667, 0.214], ["Ga", 0.8333, 0.1667, 0.214], ["N", 0.1667, 0.6667, 0.2271], ["N", 0.3333, 1.0, 0.2271], ["N", 0.1667, 0.1667, 0.2271], ["N", 0.3333, 0.5, 0.2271], ["N", 0.5, 0.8333, 0.2271], ["N", 0.5, 0.3333, 0.2271], ["N", 0.6667, 0.6667, 0.2271], ["N", 0.8333, 1.0, 0.2271], ["N", 0.6667, 0.1667, 0.2271], ["N", 0.8333, 0.5, 0.2271], ["N", 0.0, 0.8333, 0.2271], ["N", 1.0, 0.3333, 0.2271], ["H", 0.3333, 1.0, 0.2482], ["H", 0.1667, 0.1667, 0.2482], ["H", 0.3333, 0.5, 0.2482], ["H", 0.5, 0.8333, 0.2482], ["H", 0.6667, 0.6667, 0.2482], ["H", 0.6667, 0.1667, 0.2482], ["H", 0.8333, 0.5, 0.2482], ["H", 0.0, 0.8333, 0.2482], ["H", 1.0, 0.3333, 0.2482], ["O", 0.0543, 0.1246, 0.8001], ["Zn", 0.6253, 0.6789, 0.9461], ["O", 0.5718, 0.1868, 0.8028], ["O", 0.3908, 0.703, 0.8739], ["O", 0.6523, 0.4264, 0.7784], ["Zn", 0.4351, 0.196, 0.8878], ["Zn", 0.9586, 0.446, 0.7735], ["O", 0.0369, 0.7136, 0.709], ["Zn", 0.9651, 0.8277, 0.707], ["O", 0.7712, 0.9398, 0.6568], ["O", 0.2261, 0.8069, 0.9659], ["Zn", 0.385, 0.067, 0.7898], ["Zn", 0.248, 0.4502, 0.7944], ["Si", 0.1109, 0.1388, 0.6909], ["O", 0.5812, 0.3916, 0.6533], ["O", 0.6737, 0.8579, 0.9633], ["O", 0.4424, 0.2879, 0.8505], ["Si", 0.2828, 0.7082, 0.6723], ["Si", 0.6307, 0.2725, 0.774], ["Si", 0.3546, 0.9512, 0.6353], ["O", 0.5944, 0.7116, 0.9077], ["Zn", 0.6454, 0.5873, 0.7061], ["Si", 0.9852, 0.4935, 0.646], ["O", 0.2775, 0.5988, 0.6133], ["O", 0.059, 0.9562, 0.8655], ["O", 0.9463, 0.1677, 0.7558], ["O", 0.8299, 0.1372, 0.9638], ["O", 0.7912, 0.7205, 0.7308], ["O", 0.969, 0.4901, 0.614], ["O", 0.2387, 0.0837, 0.7753], ["O", 0.717, 0.6419, 0.6702], ["Zn", 0.2611, 0.5818, 0.8448], ["O", 0.0073, 0.4538, 0.7115], ["O", 0.274, 0.4301, 0.7538], ["O", 0.3102, 0.8771, 0.8002], ["O", 0.2919, 0.6437, 0.8049], ["O", 0.7123, 0.8526, 0.7654], ["O", 0.5258, 0.8649, 0.824], ["O", 0.0438, 0.3548, 0.7945], ["Zn", 0.6706, 0.73, 0.6391], ["Si", 0.4489, 0.4334, 0.844], ["Zn", 0.7682, 0.0002, 0.6916], ["Si", 0.0333, 0.0225, 0.8931], ["O", 0.4018, 0.6707, 0.6613], ["O", 0.978, 0.9121, 0.7632], ["O", 0.9513, 0.984, 0.6159], ["O", 0.3358, 0.867, 0.664], ["Si", 0.9653, 0.8438, 0.8419], ["O", 0.5001, 0.5746, 0.6176], ["O", 0.5882, 0.5219, 0.8243], ["Si", 0.4442, 0.6141, 0.8925], ["Zn", 0.7708, 0.1468, 0.7395], ["O", 0.4915, 0.3212, 0.9169], ["O", 0.7805, 0.687, 0.7873], ["Zn", 0.4909, 0.9149, 0.8635], ["O", 0.4192, 0.1091, 0.6491], ["O", 0.1808, 0.3637, 0.958], ["O", 0.6063, 0.2698, 0.611], ["O", 0.633, 0.3232, 0.9633], ["Zn", 0.9233, 0.3738, 0.8692], ["O", 0.6799, 0.8567, 0.6114], ["O", 0.802, 0.2333, 0.8895], ["O", 0.3008, 0.4163, 0.6509], ["Si", 0.9644, 0.321, 0.6917], ["O", 0.3665, 0.6361, 0.9638], ["O", 0.473, 0.8358, 0.7687], ["Si", 0.5804, 0.8309, 0.7469], ["Si", 0.7888, 0.0847, 0.8918], ["O", 0.038, 0.9826, 0.96], ["O", 0.3558, 0.2527, 0.6182], ["O", 0.8237, 0.7223, 0.9593], ["O", 0.1024, 0.6133, 0.7532], ["Si", 0.1031, 0.6808, 0.9486], ["O", 0.7053, 0.0045, 0.9191], ["O", 0.1293, 0.2726, 0.6127], ["Si", 0.5082, 0.3361, 0.9493], ["O", 0.5018, 0.6762, 0.7318], ["O", 0.0625, 0.5298, 0.8508], ["O", 0.2566, 0.6805, 0.7054], ["O", 0.329, 0.5118, 0.9147], ["O", 0.6441, 0.9545, 0.7245], ["O", 0.4934, 0.0858, 0.867], ["O", 0.9449, 0.1021, 0.8877], ["Si", 0.816, 0.7906, 0.761], ["O", 0.0526, 0.8963, 0.8131], ["O", 0.6948, 0.9663, 0.8684], ["Zn", 0.1887, 0.1887, 0.9434], ["Si", 0.9569, 0.8374, 0.9412], ["Zn", 0.6005, 0.2448, 0.8419], ["Si", 0.9545, 0.1857, 0.7898], ["Si", 0.6868, 0.0072, 0.952], ["O", 0.7979, 0.4102, 0.8427], ["O", 0.8585, 0.5105, 0.6596], ["O", 0.3543, 0.2173, 0.9633], ["O", 0.7671, 0.6142, 0.6191], ["O", 0.9772, 0.5734, 0.9682], ["O", 0.8179, 0.1349, 0.6151], ["O", 0.3127, 0.4349, 0.831], ["Zn", 0.1256, 0.2611, 0.7387], ["Si", 0.367, 0.5655, 0.6346], ["O", 0.9692, 0.9937, 0.6977], ["O", 0.4903, 0.4387, 0.726], ["O", 0.1523, 0.5817, 0.9324], ["O", 0.9468, 0.6919, 0.8484], ["O", 0.2093, 0.8945, 0.6181], ["Zn", 0.3925, 0.2252, 0.7322], ["Si", 0.7349, 0.534, 0.6487], ["O", 0.2205, 0.1704, 0.7162], ["O", 0.8123, 0.8339, 0.8434], ["O", 0.4816, 0.5231, 0.872], ["O", 0.5074, 0.1806, 0.752], ["Si", 0.4382, 0.5214, 0.7461], ["Si", 0.4117, 0.8076, 0.8], ["Si", 0.6334, 0.546, 0.7928], ["O", 0.8166, 0.1918, 0.7009], ["O", 0.1667, 0.152, 0.6599], ["Si", 0.8163, 0.9963, 0.6253], ["O", 0.9135, 0.8842, 0.9117], ["O", 0.1787, 0.1186, 0.9078], ["O", 0.1322, 0.6136, 0.6582], ["Si", 0.2291, 0.2674, 0.6352], ["O", 0.9676, 0.3502, 0.6595], ["O", 0.0799, 0.2692, 0.6978], ["Si", 0.2547, 0.5222, 0.9429], ["Si", 0.9401, 0.5536, 0.8349], ["Zn", 0.7321, 0.951, 0.8277], ["O", 0.7773, 0.2935, 0.7624], ["Zn", 0.1433, 0.7218, 0.7867], ["Si", 0.101, 0.6221, 0.7195], ["O", 0.5248, 0.4889, 0.9612], ["Si", 0.4973, 0.2562, 0.6335], ["Zn", 0.7334, 0.8085, 0.8805], ["O", 0.5481, 0.0072, 0.9619], ["O", 0.508, 0.5536, 0.7767], ["Si", 0.0851, 0.0068, 0.7879], ["O", 0.8086, 0.1072, 0.8051], ["O", 0.9723, 0.58, 0.8024], ["O", 0.0417, 0.7619, 0.9298], ["O", 0.4704, 0.9523, 0.6151]]}, "definitions": "The barrier for holes is the channel's valence edge less the insulator's, and that for electrons is the insulator's conduction edge less the channel's. By our own rule, the glass's valence edge passes over one filled level for every 20 anions, which in oxides usually puts it 0.2 to 0.7 eV under the highest, and with nitrogen can put it further. Its conduction edge passes over up to as many empty levels that are spread over fewer than ten atoms.", "run_times": ["r²SCAN and HSE06 on the channel's crystal (4 atoms): 11 s on 16 vCPUs (Intel Xeon).", "melt, quench and vibrations of the glass with PET-MAD, 6 runs (122 atoms): 2,697 to 2,878 s each on 4 vCPUs (AMD EPYC).", "r²SCAN relaxation of the glass in the DFT code, 6 runs (122 atoms): 126 to 571 s each on 16 vCPUs (AMD EPYC).", "levels of the glass in the DFT code, once with HSE06 and twice with dielectric-dependent PBE0, 6 runs (122 atoms): 327 to 567 s each on 16 vCPUs (AMD EPYC, Intel Xeon).", "melt and quench of the insulator on the channel with PET-MAD, 10 runs (307 atoms): 1,372 to 2,188 s each on 16 vCPUs (AMD EPYC, Intel Xeon).", "r²SCAN relaxation of the stack in the DFT code, 10 runs (397 atoms): 341 to 829 s each on 16 vCPUs (AMD EPYC, Intel Xeon)."]}